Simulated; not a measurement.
{"formula": "Ba4PdPt3", "space_group": "Pmm2", "property": "relaxed structure and formation energy", "method": {"name": "r²SCAN", "program": "our DFT code", "known_error": "On alloys and other crystals with few anions or none in our tests, it missed measured formation enthalpies by 0.05 eV per atom and volumes by 1.5% on average. Its competing phases and elements may have used any of our builds. Put on one zero, their energies agreed within 0.13 meV per atom in nine of ten, but about one magnetic run in fifty ended in another state."}, "notes": ["A learned potential took the relaxation's first steps, and DFT finished it. No distortion of lower symmetry was looked for, except any that an order of spins or orbitals brings, so the crystal may be unstable against one.", "The values with spin–orbit coupling rest on a further run, with no atom moved. All the others leave it out. In our tests on six compounds, our DFT code and VASP differed by 0.01 eV per atom on average in the coupling's effect on the formation energy.", "The hull is built from a list of measured and predicted phases of these elements, in the same method. Most of those were relaxed by a learned potential and then loosely by DFT, which in a few left the potential's cell as it was.", "In our tests the cohesive energies of 22 transition metals missed by 0.4 eV per atom on average, and a compound carries its elements' errors in proportion.", "The states at the Fermi level are averaged over about 0.1 eV.", "A label such as Ba1 counts that element's sites, in the structure's order.", "The formation energy is relative to bcc Ba, fcc Pd (ferromagnetic in r²SCAN, unlike the real metal; the moments lower that metal by about 10 meV per Pd atom) and fcc Pt.", "Our list of phases has no other structure of this formula, so none was compared."], "structure": {"cell": {"a": 4.397, "b": 4.657, "c": 11.639}, "sites": [["Ba", "1a", 0, 0, 0], ["Ba", "1b", 0, 0.5, 0.2738], ["Ba", "1c", 0.5, 0, 0.4919], ["Ba", "1d", 0.5, 0.5, 0.7735], ["Pd", "1a", 0, 0, 0.702], ["Pt", "1b", 0, 0.5, 0.5642], ["Pt", "1c", 0.5, 0, 0.2099], ["Pt", "1d", 0.5, 0.5, 0.0606]], "relaxed_in": "r²SCAN", "before_relaxation": {"source": "a calculated one from the Alexandria database", "space_group": "Pmm2", "cell": {"a": 4.468, "b": 4.684, "c": 11.752}, "sites": [["Ba", "1a", 0, 0, 0], ["Ba", "1b", 0, 0.5, 0.2763], ["Ba", "1c", 0.5, 0, 0.493], ["Ba", "1d", 0.5, 0.5, 0.7757], ["Pd", "1a", 0, 0, 0.7029], ["Pt", "1b", 0, 0.5, 0.5667], ["Pt", "1c", 0.5, 0, 0.2076], ["Pt", "1d", 0.5, 0.5, 0.0658]]}}, "values": {"formation_energy_eV_per_atom": -0.783, "energy_above_hull_meV_per_atom": 34, "cohesive_energy_eV_per_atom": 4.44, "band_gap_eV": 0.0, "states_at_fermi_level_per_eV_per_atom": 0.08, "unenhanced_sommerfeld_coefficient_mJ_per_K2_per_mol_of_atoms": 0.2, "density_g_per_cm3": 8.65, "volume_Å3_per_atom": 29.79, "magnetic_order": "none", "formation_energy_with_spin_orbit_eV_per_atom": -0.734, "band_gap_with_spin_orbit_eV": 0.0, "states_at_fermi_level_with_spin_orbit_per_eV_per_atom": 0.09, "dimensions_of_bonding": 3, "is_polar": true, "nearest_neighbours_Å": {"Pd–Pt": 2.83, "Pt–Pt": 2.91, "Ba–Pt": 3.28}, "neighbours": {"Ba1": "6 Pt (4 at 3.28 and 2 at 3.29 Å), 1 Pd at 3.47 Å and 6 Ba (2 at 3.95 and 4 at 4.15 Å)", "Ba2": "7 Pt (4 at 3.29, 2 at 3.32 and 1 at 3.38 Å) and 6 Ba (2 at 3.95 and 4 at 4.09 Å)", "Ba3": "5 Pt (1 at 3.28 and 4 at 3.31 Å), 2 Pd at 3.29 Å and 6 Ba (2 at 4.02 and 4 at 4.09 Å)", "Ba4": "3 Pt (2 at 3.28 and 1 at 3.34 Å), 4 Pd at 3.31 Å and 6 Ba (2 at 4.02 and 4 at 4.15 Å)", "Pd": "2 Pt at 2.83 Å (111° apart) and 7 Ba (2 at 3.29, 4 at 3.31 and 1 at 3.47 Å)", "Pt1": "2 Pd at 2.83 Å (111° apart) and 7 Ba (2 at 3.28, 4 at 3.31 and 1 at 3.38 Å)", "Pt2 and Pt3": "2 Pt at 2.91 Å (107° apart) and 7 Ba at 3.28 to 3.34 Å"}, "lowest_mixture_of_other_formulas": [{"formula": "BaPt", "space_group": "P6_3/mmc", "share_of_atoms": 0.75, "formation_energy_eV_per_atom": -0.893, "structure_is_from": "the Materials Project"}, {"formula": "BaPd", "space_group": "P6_3/mmc", "share_of_atoms": 0.25, "formation_energy_eV_per_atom": -0.589, "structure_is_from": "the Materials Project"}], "energy_above_that_mixture_meV_per_atom": 34}, "notes_on_the_results": {"notes": ["No lower state came from starting with parallel spins.", "It has no gap, as the valence and conduction bands overlap, by at least 0.24 eV.", "With spin–orbit coupling it has no gap, as the valence and conduction bands overlap by at least 0.29 eV. Without it there is none, as they overlap by at least 0.24 eV. The two overlaps come from different k-points, so a change in them needn't all be the coupling's."]}, "run_times": {"relaxation_and_ground_state": ["The learned potential PET-MAD, first guess at the structure, which DFT may not use (8 atoms): 14 s on 4 vCPUs (AMD EPYC).", "Our DFT code, r²SCAN single point, 6 runs (8 atoms): from 17 s (128 k-points, light settings) to 41 s (384 k-points) on 4 vCPUs (AMD EPYC), summing to 2.6 min.", "Our DFT code, r²SCAN relaxation (8 atoms, 168 k-points, 6 steps): 13 s on 16 vCPUs (AMD EPYC).", "Our DFT code, r²SCAN single point with band energies, 2 runs (8 atoms, 196 k-points): 14 s (bands at 158 k-points) and 28 s (bands at 562 k-points) on 16 vCPUs (AMD EPYC).", "Our DFT code, r²SCAN single point with band energies, 2 runs (8 atoms, 196 k-points): 23 s (bands at 22 k-points) and 33 s (bands at 46 k-points) on 4 vCPUs (AMD EPYC).", "Our DFT code, r²SCAN single point with density of states (8 atoms, 96 k-points, 768-point k-mesh for the density of states): 13 s on 16 vCPUs (AMD EPYC).", "Our DFT code, r²SCAN+SOC single point with density of states (8 atoms, 96 k-points, 768-point k-mesh for the density of states): 59 s on 16 vCPUs (AMD EPYC).", "Our DFT code, r²SCAN+SOC single point with band energies (8 atoms, 96 k-points, bands at 16 k-points): 19 s on 16 vCPUs (AMD EPYC).", "Together these used 54 vCPU-minutes."]}}